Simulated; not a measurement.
{"formula": "Eu2CuS3", "space_group": "Pnma", "property": "Bader charges", "method": {"name": "r²SCAN, with Bader's analysis of the density", "program": "our DFT code", "known_error": "In our tests on over 100 crystals, our DFT code's and VASP's mean charges of an element differed by 0.01 e in the median, and by about 0.3 e at most, in perchlorates, where our DFT code's match a calculation with all the electrons."}, "notes": ["Sites are numbered by element in the order of the structure's list, and are given only where an element's atoms differ by 0.05 e or more.", "A Bader charge is not an oxidation state: in a salt it's usually smaller, and in an alloy it also counts how the atoms share the space.", "Our own script averages the atoms' charges, and gives any maximum of the density on a bond between two like atoms of a non-metal or metalloid to those atoms.", "Electrons between the atoms, as in an electride, count as an atom's unless the density has a maximum there.", "The remaining notes are on the crystal's structure and ground state.", "r²SCAN can make the volume of a compound of divalent Eu 5% too small.", "r²SCAN can choose the wrong magnetic order in a metal."], "caution": "The crystal's structure or ground state is in some doubt; see the notes after the results.", "values": {"mean_charges_e": {"Eu": 1.65, "Cu": 0.44, "S": -1.25}, "charges_of_unlike_sites_e": {"S1": -1.29, "S2": -1.19, "S3": -1.26}, "mean_basin_volumes_Å3": {"Eu": 18.4, "Cu": 12.9, "S": 25.6}}, "structure": {"cell": {"a": 11.066, "b": 3.982, "c": 11.505}, "sites": [["Eu", "4c", -0.0083, 0.25, 0.1831], ["Eu", "4c", 0.3188, 0.25, 0.9914], ["Cu", "4c", 0.2451, 0.25, 0.7128], ["S", "4c", 0.0529, 0.25, 0.6337], ["S", "4c", 0.2227, 0.25, 0.3088], ["S", "4c", 0.3779, 0.25, 0.5569]], "relaxed_in": "r²SCAN", "starting_structure": "a calculated one from the Materials Project"}, "ground_state": {"method": "r²SCAN", "program": "our DFT code", "energy_above_hull_meV_per_atom": 0, "magnetic_order": "ferromagnetic"}, "notes_on_the_results": {"notes": ["The remaining notes are on the crystal's structure and ground state.", "The crystal's relaxation moved far from the starting structure.", "r²SCAN puts europium's filled 4f states too high, which often closes a gap, and then makes its magnetic order unreliable. In that functional the crystal's electrons nearly fill whole bands, so the real one may well be a semiconductor."]}, "run_times": {"this_property": ["Our DFT code, r²SCAN single point with Bader charges (24 atoms, 216 k-points, spin-polarised): 4.9 min on 16 vCPUs (AMD EPYC)."]}}